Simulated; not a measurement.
{"formula": "CrAl5", "space_group": "R-3c", "property": "magnetocrystalline anisotropy and orbital moments", "method": {"name": "r²SCAN with spin–orbit coupling, in the projected form, by second variation, summed by tetrahedra, without the spins' canting", "program": "dft", "known_error": "On 20 ferromagnetic metals in our tests, given their measured structures and orders, it had the measured easy direction for 16 and the anisotropy constant within a factor of two for 10, but another order can reverse its sign. r²SCAN has no unique form for spins that can tilt. On 60 random magnets with small cells, in the DFT code but with smearing, older PAW data and coarser k-meshes, the spin–orbit part in its multicollinear form, which we trust less, differed from the projected form's by a median of 21%, and had the other sign for 6."}, "notes": ["The anisotropy is for 0 K, and includes the dipolar energy. We haven't tested the orbital moments against measurements.", "An element's sites are numbered as they come in the structure.", "The remaining notes are on the crystal's structure and ground state.", "r²SCAN puts the magnetic metals Cr, Fe and Co too low in energy beside many of their compounds, so one that has been made can seem unstable, most of all where that element is among its competing phases.", "r²SCAN can give a metal moments that are too large, or that the real one lacks, and can choose the wrong order."], "structure": {"cell": {"a": 4.834, "c": 26.26}, "sites": [["Cr", "6b", 0, 0, 0], ["Al", "12c", 0, 0, 0.1684], ["Al", "18e", 0.3435, 0, 0.25]], "relaxed_in": "r²SCAN", "starting_structure": "a guess, made by putting other elements into another crystal's structure, and relaxing or resizing it with learned potentials"}, "values": {"anisotropy_constant_MJ_per_m3": -0.013, "anisotropy_energy_meV_per_magnetic_atom": -0.0074, "easy_plane_at_right_angles_to": "c", "direction_is_clear_of_the_k_point_error": true, "orbital_moments_μB": {"spins along c": {"Cr": -0.002}, "spins along a": {"Cr": -0.006}}}, "ground_state": {"method": "r²SCAN", "program": "dft", "energy_above_hull_meV_per_atom": 50, "magnetic_order": "antiferromagnetic"}, "notes_on_the_results": {"notes": ["In the calculated order, spins are parallel out to 4.83 Å, and opposed in all of the Cr–Cr pairs at 5.19 Å and in all at 7.09 Å. The real crystal's pattern can be another.", "Spin–orbit coupling is added to the collinear state by second variation. In r²SCAN the spin moments within atomic spheres are Cr ±2.00, Al1 ±0.04 μB.", "The spins lie in the plane at right angles to c. Along c they cost 0.0074 meV per magnetic atom more, so K = −0.0133 MJ/m³, to within about 0.0052 from the k-points and how they are summed.", "In meV per magnetic atom, the energy along a less that along c is made of +0.0089 from spin–orbit coupling in second variation with smearing, −0.0057 from removing the smearing and −0.0106 from the dipolar fields between the atoms (without a sample's shape). Half the change in each element's spin–orbit energy is Cr +0.0035, Al +0.0054. That splits what two elements cause together equally between them, and would add up to the first part if second order were exact. The shares leave out what removing the smearing adds, so they are at best a rough guide to which element causes the anisotropy.", "Orbital moments are means over a site's atoms, projected on orthogonalised (Löwdin) atomic orbitals, in second variation, and positive where parallel to the atom's spin.", "The dipolar part is summed over the spin density of the run without spin–orbit coupling. It leaves out each atom's field on itself, taking an atom to be all the points that lie nearest to it. With touching spheres as the atoms, it would be −0.0102 meV per magnetic atom, in place of −0.0106.", "In its projected form, r²SCAN sees the spin density only along the direction that is being tested, so a tilt of the spins away from that direction has no exchange field. Symmetry lets the spins cant when they lie along some of these directions. The projected form leaves out the energy of that canting, which can exceed the whole anisotropy, and reverse its sign.", "The finest k-mesh has 2,048 points. The directions' energies are summed on it by tetrahedra, which have no smearing but converge more slowly with the k-mesh. The density, the spin and orbital moments and the elements' shares have a Gaussian smearing of 0.1 eV. The PAW data and the cutoff, of 528 eV, are the defaults of the DFT code."]}, "run_times": {"this_property": ["r²SCAN single point (12 atoms, 256 k-points, spin-polarised): 27 s on 4 vCPUs (Intel Xeon).", "NumPy and SciPy, dipolar sum over the spin density: 9 s on 4 vCPUs (Intel Xeon).", "r²SCAN single point with force-theorem magnetic anisotropy, continued from the converged state (12 atoms, 256 k-points, 2,048-point k-mesh for the non-self-consistent bands, spin-polarised): 4.0 min on 4 vCPUs (Intel Xeon).", "Together these used 18 vCPU-minutes."]}}